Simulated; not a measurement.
{"formula": "Rh2ZnB2", "space_group": "I4/mmm", "property": "electric field gradients and quadrupole couplings", "method": {"name": "r²SCAN", "program": "dft", "known_error": "In our tests on 74 crystals, 83 quadrupole couplings of various elements lay typically 10% from the measured ones, and within 25% four times in five, though small ones can be far off."}, "notes": ["The gradients are for atoms at rest. Vzz is the tensor's principal value of largest size. A coupling is the size of eQVzz/h, for the isotope's tabulated quadrupole moment Q (Stone, IAEA, INDC(NDS)-0833, 2021)."], "caution": "Some of these results are doubtful; see the notes after them.", "values": {"sites": {"Rh": {"Vzz_1e21_V_per_m2": -2.76, "asymmetry": 0.0}, "Zn": {"Vzz_1e21_V_per_m2": 2.13, "asymmetry": 0.0, "isotope": "67Zn", "quadrupole_coupling_size_MHz": 6.28, "highest_NQR_line_MHz": 1.88}, "B": {"Vzz_1e21_V_per_m2": -1.1, "asymmetry": 0.0, "Vzz_axis": "along c", "isotope": "11B", "quadrupole_coupling_size_MHz": 1.08, "highest_NQR_line_MHz": 0.541}}}, "structure": {"cell": {"a": 2.931, "c": 12.64}, "sites": [["Rh", "4e", 0, 0, 0.3728], ["Zn", "2a", 0, 0, 0], ["B", "4d", 0, 0.5, 0.25]], "relaxed_in": "r²SCAN", "starting_structure": "a calculated one from the Open Quantum Materials Database"}, "ground_state": {"method": "r²SCAN", "program": "dft", "energy_above_hull_meV_per_atom": 36, "magnetic_order": "none"}, "notes_on_the_results": {"notes": ["By Löwdin's projections, B's p orbital along the axis of Vzz holds 0.96 electrons, and the two across it 0.72 each on average. These counts move charge from anions to cations, so they compare only between sites with like neighbours, and to about 0.03 electron. In our tests such counts followed large changes of a gradient, but not always those of about 10%.", "At Rh and Zn, a coarser mesh of k-points may change the gradient by up to a quarter, or by 0.04 × 10²¹ V/m² where it is small."]}, "run_times": {"this_property": ["r²SCAN single point with electric field gradients, 2 runs (5 atoms): 16 s (3,456 k-points) and 29 s (8,000 k-points) on 4 vCPUs (AMD EPYC).", "r²SCAN single point (5 atoms, 1,600 k-points): 8 s on 4 vCPUs (AMD EPYC).", "Together these used 3.5 vCPU-minutes."]}}